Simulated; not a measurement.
{"material": "amorphous SiO₂/largely crystalline HfO₂ with an oxide layer of 50% Dy and 50% Pa", "family": "dipole layers between amorphous silica and largely crystalline hafnia", "design": {"dopant": "Dy", "codopant": "Pa", "share": 50}, "added_cations_1e14_per_cm2": {"Dy": 3.63, "Pa": 3.63}, "method": "Learned potentials made this structure. NEP89 quenched the two films, and PET-MAD relaxed them, and then, with every mass set to 25 u, melted the middle of the stack at 5000 K, held it at 3200 K for 4.5 ps, cooled it to 1400 K in 9 ps and then to 100 K, and relaxed it. r²SCAN in our DFT code at 500 eV (PAW, Γ point, dipole correction) then relaxed it for up to 12 steps, towards 0.12 eV/Å. Atoms tagged 0 stayed where the potentials put them, and those tagged 2 moved as one body. The undoped stacks' and crystalline oxides' values were calculated beforehand in our DFT code, with the same PAW files. A threshold shift is the vacuum step of a blank, which is the same stack with a layer of HfO₂, less this stack's. The learned potential is poor for open 4f shells, so it melted Y in place of Dy, and only the DFT relaxation tells the two apart. There Dy is trivalent, with its 4f electrons held in the core, so their levels are left out of the gap.", "check_against_measurements": "This method missed its check: for six elements, differences between mean shifts were 0.32 V off, where 0.25 was allowed and predicting no change gives 0.44. That supports a large change's direction, and not its size. The other quantities are unchecked. Measured with Dy alone, in other stacks: about −0.25 V from a 1 nm cap, of which an unknown share reached the interface (Van Elshocht et al., Journal of Vacuum Science and Technology B 27, 209, 2009). No measured shift was compared for Pa.", "limits": "There is no silicon channel, gate metal or fixed charge, and the layer was put at the interface by hand. The potentials have no explicit long-range electrostatics. PET-MAD's energies favour large dipoles more than r²SCAN's do, so it probably exaggerates differences between layers. The slab's free faces can set its gap. The melt's height is fixed by an assumed volume for each oxide, which the added thickness mostly repeats.", "note": "This is one small glass. Its step scatters from glass to glass by 0.6 to 1.2 V, depending on the layer, so only the mean of many is a prediction. A state's shares are as our DFT code divides it among the atoms, and another division would give other shares.", "caution": "Some of these results are doubtful; see the notes after them.", "zero_of_the_shifts": "The blank only adds HfO₂ to HfO₂, which should shift nothing, yet its vacuum step lies 0.26 ± 0.05 V from that of the stack with no layer, for an unknown cause. So the zero of these shifts is unsure by about that much, and those from the blank were mostly more negative than the measured ones. This layer's mean shift is negative from the blank and positive from the stack with no layer, so the calculation doesn't show which way it moves a threshold.", "threshold_shift_of_all_cells_V": {"mean": -0.192, "standard_error": 0.068, "cells": 128, "mean_from_the_stack_with_no_layer": 0.073}, "r2SCAN": {"vacuum_step_hafnia_less_silica_eV": -1.053, "slab_gap_eV": 2.731, "highest_filled_state_shares": {"O": 0.95, "Si": 0.0, "Hf": 0.05, "Dy": 0.0, "Pa": 0.0}, "lowest_empty_state_shares": {"O": 0.11, "Si": 0.0, "Hf": 0.01, "Dy": 0.0, "Pa": 0.88}, "threshold_shift_V": -0.44, "largest_force_left_eV_per_angstrom": 0.107, "dopants": {"Dy": {"effective_coordination_number": 4.73, "oxygen_bond_angstrom": 2.223, "share_of_its_oxygens_on_Si": 0.67, "share_of_its_oxygens_on_Hf": 0.2}, "Pa": {"effective_coordination_number": 4.61, "oxygen_bond_angstrom": 2.132, "share_of_its_oxygens_on_Si": 0.38, "share_of_its_oxygens_on_Hf": 0.52}}, "Si_O_Si_bridges": 37, "oxygens_on_one_Si": 22, "O_O_bonds": 0}, "HSE06_on_that_structure": {"vacuum_step_hafnia_less_silica_eV": -1.174, "slab_gap_eV": 4.189}, "structure_from_the_learned_potentials": {"cell_angstrom": [10.5, 10.5, 30.0], "elements": "O Si Si O O Si Si O O Si O O Si O O O O O Si O O O O O O O O O Si O O Si O O O Si Si O O O Si O O O Si O O Si O O Si Si Si O Si O O O O Si O O Si Si Si O Si Si O O O O Hf Hf O Hf Hf O O O Hf Hf O O O O O O O O O O Hf O O O Hf Hf Hf O O O O O O Hf O Hf O O O O O O O O O Hf Hf Hf O O O Hf O O O Hf O O Hf Hf Hf O O Hf O O Hf O O Hf O Hf Dy Dy O Dy Dy O O O Pa O O O O Pa O O O O O O O Pa O Pa", "tags": "100010111110100100110000101010101110111100001000010111000110101000100110121112112212122212122221121221112221121211222221211111121211212222111122111111111111111111111111", "positions_angstrom": [[10.459, 0.254, 10.062], [2.773, 7.508, 6.308], [5.548, 6.995, 7.112], [3.584, 1.217, 8.053], [3.444, 9.854, 9.979], [3.217, 6.475, 8.818], [10.137, 4.497, 10.694], [5.587, 0.46, 14.606], [6.129, 9.305, 12.012], [7.052, 1.058, 14.371], [0.008, 2.947, 10.251], [2.497, 7.604, 7.908], [0.716, 1.6, 10.7], [8.548, 8.969, 6.15], [0.393, 4.509, 6.887], [2.982, 5.769, 17.11], [6.854, 7.806, 7.624], [10.115, 5.268, 9.25], [3.601, 0.974, 9.637], [1.45, 2.124, 18.717], [9.142, 8.653, 8.72], [6.147, 5.694, 6.351], [2.276, 0.732, 5.921], [8.913, 0.657, 7.687], [2.285, 1.637, 10.311], [10.33, 0.14, 5.543], [0.694, 10.136, 14.427], [8.212, 4.478, 7.594], [0.896, 9.052, 15.614], [4.796, 1.503, 5.771], [8.753, 4.391, 11.57], [2.027, 4.667, 6.84], [3.139, 7.076, 10.322], [6.546, 4.2, 17.321], [4.933, 1.847, 10.046], [0.05, 9.358, 9.141], [5.941, 3.085, 9.577], [4.754, 8.481, 15.482], [8.766, 9.441, 12.05], [2.394, 8.734, 12.227], [6.69, 4.342, 7.051], [7.545, 0.778, 5.427], [4.416, 7.71, 6.156], [2.776, 3.269, 6.431], [7.411, 10.202, 11.661], [5.593, 3.934, 8.193], [2.401, 5.958, 5.873], [9.656, 5.201, 7.702], [9.346, 6.672, 7.091], [7.148, 2.59, 15.05], [8.824, 0.057, 6.155], [3.744, 2.91, 14.101], [10.246, 4.746, 15.924], [0.99, 8.507, 10.145], [1.202, 10.078, 6.248], [2.55, 5.073, 8.329], [4.798, 6.534, 8.472], [0.781, 5.252, 11.496], [5.922, 4.15, 10.773], [6.364, 1.635, 6.184], [7.533, 2.593, 9.472], [6.475, 1.238, 7.766], [7.55, 3.164, 16.624], [3.366, 1.736, 6.538], [7.773, 1.135, 8.75], [0.888, 9.844, 7.839], [2.609, 8.592, 10.662], [8.456, 7.984, 7.416], [6.737, 3.186, 5.939], [5.028, 2.962, 13.144], [7.545, 0.164, 10.054], [1.851, 8.677, 5.655], [3.187, 5.864, 19.259], [4.684, 2.291, 24.147], [10.337, 5.934, 17.015], [1.166, 3.332, 20.45], [2.845, 0.755, 19.375], [2.932, 1.142, 24.571], [9.917, 9.984, 20.944], [1.389, 4.603, 18.883], [2.93, 10.208, 23.044], [6.436, 10.207, 23.042], [4.15, 3.678, 15.502], [4.683, 3.544, 22.566], [2.744, 9.896, 20.863], [6.435, 8.834, 24.512], [9.933, 8.833, 24.524], [8.194, 8.796, 22.561], [7.224, 7.13, 20.141], [2.931, 6.395, 24.573], [8.257, 9.869, 18.584], [4.683, 0.819, 22.757], [9.931, 4.953, 23.048], [8.183, 6.072, 22.753], [6.434, 1.142, 24.57], [2.856, 2.205, 20.797], [1.037, 8.822, 20.448], [4.683, 7.541, 24.144], [6.61, 5.894, 18.713], [1.175, 8.795, 22.561], [8.185, 3.546, 22.564], [7.387, 7.187, 17.377], [3.413, 1.257, 17.351], [8.523, 4.952, 18.984], [1.182, 0.823, 22.755], [2.93, 4.955, 23.051], [4.682, 6.069, 22.758], [8.274, 3.635, 20.462], [6.681, 10.096, 20.731], [6.434, 3.583, 24.518], [2.421, 9.281, 16.283], [8.185, 0.822, 22.752], [10.113, 9.094, 16.609], [10.122, 4.794, 20.919], [1.182, 3.544, 22.568], [2.929, 8.835, 24.512], [6.433, 6.394, 24.571], [8.185, 2.289, 24.146], [6.433, 4.956, 23.048], [3.159, 7.283, 15.763], [4.684, 8.794, 22.561], [3.615, 6.504, 14.061], [7.423, 8.014, 14.608], [4.845, 3.071, 20.536], [9.836, 7.734, 19.737], [9.792, 2.333, 20.011], [6.33, 4.643, 20.764], [8.184, 7.541, 24.144], [7.829, 1.863, 17.643], [9.929, 3.581, 24.522], [4.244, 10.462, 15.967], [6.589, 0.641, 18.985], [1.18, 7.542, 24.145], [1.716, 7.132, 19.575], [9.93, 6.39, 24.573], [9.933, 10.203, 23.046], [9.933, 1.138, 24.573], [1.18, 6.07, 22.757], [8.166, 8.743, 20.466], [1.079, 3.709, 16.046], [1.195, 10.026, 18.801], [10.298, 5.955, 18.997], [2.933, 3.584, 24.523], [1.182, 2.288, 24.15], [1.611, 5.662, 13.342], [0.934, 1.913, 14.393], [6.816, 2.296, 20.187], [5.599, 7.763, 13.454], [0.302, 9.584, 12.378], [4.762, 1.23, 19.545], [2.369, 3.561, 13.518], [10.294, 5.084, 14.368], [2.889, 3.435, 17.137], [8.15, 0.181, 15.17], [0.11, 1.341, 16.423], [6.426, 5.7, 13.178], [9.0, 3.788, 16.291], [7.762, 8.889, 16.329], [4.837, 6.746, 18.873], [2.981, 4.774, 20.963], [7.371, 1.136, 12.725], [5.776, 10.249, 17.324], [4.182, 3.931, 18.819], [3.117, 1.462, 14.683], [1.251, 7.567, 14.957], [6.92, 3.912, 12.617], [0.56, 1.298, 12.288], [10.038, 0.805, 18.167]]}, "structure_after_r2SCAN": {"cell_angstrom": [10.5, 10.5, 30.0], "elements": "O Si Si O O Si Si O O Si O O Si O O O O O Si O O O O O O O O O Si O O Si O O O Si Si O O O Si O O O Si O O Si O O Si Si Si O Si O O O O Si O O Si Si Si O Si Si O O O O Hf Hf O Hf Hf O O O Hf Hf O O O O O O O O O O Hf O O O Hf Hf Hf O O O O O O Hf O Hf O O O O O O O O O Hf Hf Hf O O O Hf O O O Hf O O Hf Hf Hf O O Hf O O Hf O O Hf O Hf Dy Dy O Dy Dy O O O Pa O O O O Pa O O O O O O O Pa O Pa", "tags": "100010111110100100110000101010101110111100001000010111000110101000100110121112112212122212122221121221112221121211222221211111121211212222111122111111111111111111111111", "positions_angstrom": [[10.5, 0.238, 10.078], [2.773, 7.508, 6.308], [5.548, 6.995, 7.112], [3.584, 1.217, 8.053], [3.507, 9.819, 9.956], [3.217, 6.475, 8.818], [10.385, 4.443, 10.616], [6.173, 0.486, 14.621], [6.276, 9.354, 12.032], [7.605, 1.083, 14.249], [0.101, 2.887, 10.121], [2.497, 7.604, 7.908], [0.778, 1.566, 10.692], [8.548, 8.969, 6.15], [0.393, 4.509, 6.887], [3.623, 5.776, 16.964], [6.854, 7.806, 7.624], [10.115, 5.268, 9.25], [3.649, 0.947, 9.63], [2.146, 2.155, 18.647], [9.142, 8.653, 8.72], [6.147, 5.694, 6.351], [2.276, 0.732, 5.921], [8.913, 0.657, 7.687], [2.352, 1.58, 10.351], [10.33, 0.14, 5.543], [1.163, 10.178, 14.375], [8.212, 4.478, 7.594], [1.434, 9.108, 15.561], [4.796, 1.503, 5.771], [9.057, 4.376, 11.57], [2.027, 4.667, 6.84], [3.153, 7.053, 10.33], [7.259, 4.259, 17.153], [4.962, 1.851, 10.033], [0.05, 9.358, 9.141], [5.952, 3.097, 9.575], [5.266, 8.473, 15.407], [8.888, 9.31, 11.874], [2.388, 8.697, 12.191], [6.69, 4.342, 7.051], [7.545, 0.778, 5.427], [4.416, 7.71, 6.156], [2.776, 3.269, 6.431], [7.574, 10.173, 11.595], [5.593, 3.934, 8.193], [2.401, 5.958, 5.873], [9.656, 5.201, 7.702], [9.346, 6.672, 7.091], [7.732, 2.628, 14.889], [8.824, 0.057, 6.155], [4.173, 2.852, 13.991], [10.883, 4.811, 15.774], [1.021, 8.49, 10.101], [1.202, 10.078, 6.248], [2.55, 5.073, 8.329], [4.798, 6.534, 8.472], [1.146, 5.078, 11.326], [6.025, 4.175, 10.762], [6.364, 1.635, 6.184], [7.546, 2.582, 9.494], [6.475, 1.238, 7.766], [8.217, 3.184, 16.46], [3.366, 1.736, 6.538], [7.773, 1.135, 8.75], [0.888, 9.844, 7.839], [2.624, 8.583, 10.629], [8.456, 7.984, 7.416], [6.737, 3.186, 5.939], [5.456, 2.811, 13.039], [7.584, 0.129, 10.002], [1.851, 8.677, 5.655], [3.906, 5.928, 19.075], [5.441, 2.388, 24.001], [10.983, 5.951, 16.91], [1.896, 3.401, 20.33], [3.57, 0.813, 19.295], [3.69, 1.239, 24.425], [10.671, 10.1, 20.738], [2.099, 4.645, 18.741], [3.688, 10.305, 22.897], [7.193, 10.303, 22.896], [4.632, 3.65, 15.354], [5.44, 3.64, 22.419], [3.498, 9.937, 20.738], [7.193, 8.931, 24.366], [10.691, 8.93, 24.377], [8.951, 8.892, 22.414], [7.917, 7.227, 19.951], [3.688, 6.492, 24.426], [8.922, 9.923, 18.484], [5.441, 0.916, 22.61], [10.688, 5.05, 22.902], [8.94, 6.168, 22.606], [7.191, 1.238, 24.424], [3.583, 2.276, 20.703], [1.778, 8.866, 20.316], [5.44, 7.638, 23.998], [7.333, 5.97, 18.526], [1.932, 8.892, 22.414], [8.943, 3.642, 22.417], [8.093, 7.234, 17.192], [4.109, 1.296, 17.273], [9.232, 5.025, 18.848], [1.939, 0.919, 22.608], [3.687, 5.051, 22.904], [5.439, 6.165, 22.611], [8.97, 3.723, 20.329], [7.408, 10.188, 20.631], [7.192, 3.68, 24.372], [2.966, 9.331, 16.188], [8.942, 0.919, 22.606], [10.664, 9.181, 16.581], [10.861, 4.865, 20.769], [1.939, 3.641, 22.422], [3.686, 8.931, 24.366], [7.19, 6.49, 24.424], [8.942, 2.386, 23.999], [7.19, 5.052, 22.901], [3.642, 7.292, 15.627], [5.441, 8.89, 22.414], [4.085, 6.55, 13.907], [7.952, 8.086, 14.537], [5.544, 3.174, 20.385], [10.567, 7.744, 19.749], [10.494, 2.412, 19.873], [7.058, 4.723, 20.603], [8.942, 7.638, 23.997], [8.499, 1.881, 17.465], [10.686, 3.678, 24.375], [4.803, 10.455, 15.91], [7.262, 0.701, 18.875], [1.937, 7.639, 23.998], [2.44, 7.209, 19.365], [10.687, 6.486, 24.426], [10.69, 10.3, 22.899], [10.69, 1.235, 24.427], [1.938, 6.167, 22.61], [8.879, 8.809, 20.327], [1.701, 3.774, 15.899], [1.926, 10.08, 18.694], [11.013, 6.013, 18.889], [3.69, 3.681, 24.377], [1.939, 2.385, 24.004], [2.137, 5.67, 13.069], [1.389, 1.909, 14.338], [7.537, 2.383, 20.01], [6.112, 7.712, 13.429], [0.376, 9.598, 12.44], [5.471, 1.312, 19.452], [2.832, 3.522, 13.364], [10.922, 5.207, 14.236], [3.455, 3.447, 17.041], [8.79, 0.215, 14.908], [0.802, 1.384, 16.438], [6.839, 5.65, 13.129], [9.661, 3.791, 16.061], [8.317, 8.998, 16.228], [5.549, 6.802, 18.674], [3.741, 4.852, 20.804], [7.731, 1.136, 12.584], [6.419, 10.224, 17.249], [4.824, 3.957, 18.641], [3.577, 1.423, 14.611], [1.737, 7.618, 14.924], [7.231, 3.864, 12.479], [0.62, 1.327, 12.295], [10.733, 0.839, 18.196]]}, "notes_on_the_results": {"known_limit": "Where our DFT code holds a lanthanide's 4f shell in the core, it uses pslibrary's PAW files with an added f projector. That projector was set by agreement with VASP, so a repeat in VASP isn't wholly independent. "}, "run_times": ["melt and quench of 2 cells with the learned potential PET-MAD, 64 runs (168 atoms): 2,068 to 5,717 s each on 4 vCPUs (AMD EPYC, Intel Xeon).", "r²SCAN relaxation in our DFT code, 128 runs (168 atoms): 324 to 1,745 s each on 16 vCPUs (AMD EPYC, Intel Xeon).", "HSE06 single point in our DFT code, 4 runs (168 atoms): 558 to 1,203 s each on 16 vCPUs (AMD EPYC, Intel Xeon)."]}